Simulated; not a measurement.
{"film": "amorphous In–Zn oxide (In:Zn = 5:1)", "defect": "an oxygen vacancy", "method": "Plane-wave PAW DFT in VASP 6.6.1, with the potentials In_d, Ga_d_GW, Zn, O and H, at 450 eV, in a periodic amorphous cell of about 72 metal atoms, made self-consistent at the one k-point (¼, ¼, ¼). Each run begins with a rough one in PBEsol, which in a charged cell gives a BRMIX warning, as it starts from neutral atoms. Every run is a single point at a structure that r²SCAN relaxed in our DFT code, in a cell that a learned potential had quenched. A defect's structure is a minimum from a search about one site. It needn't be the lowest there, nor its charge the stable one. The cell has one defect for about 100 O, and a uniform background cancels any charge. Its O are matched to the perfect film's by the least movement, which also names any vacant site, and a distance from the defect is from the nearest of that site and its H. r²SCAN and LAK are meta-GGAs, and HSE06 is a screened hybrid. A shift is a core electron's binding energy, as XPS sees it, less its element's mean in the perfect cell. An initial-state shift has no hole, and is that of the depth of r²SCAN's 1s level, for the metals too. A shift with the hole comes from the cost in total energy of taking an electron from one atom's O 1s, In 3d, Ga 2p or Zn 2p shell and out of the cell, while the valence electrons relax, without spin, and the atoms and the other core electrons are held. That cost less the 1s level's depth is set against its mean over eight O, or two atoms of that metal, drawn at random from the perfect cell, and the difference is added to the initial-state shift. A defect's cell is aligned with the perfect one on the levels of the half of the atoms that lie furthest from the defect. The atoms described are any hydroxyl's O, the nearest metal to any H on metal and, where electrons are trapped, the nearby metal or pair of metals whose spheres gain most s electrons in r²SCAN. Beside an H, those must also match the metals that hold the electrons in our DFT code. If that leaves no O or no metal, the most changed one is added, which is that within 4 Å whose 1s level the defect moves most, up or down. In, Ga and Zn count as bonded to O within 2.65, 2.35 and 2.5 Å, and to H within 2.45, 2.2 and 2.25, and H to O within 1.3.", "film's_making": "The film is modelled by 7 cubic, periodic and stoichiometric cells of 174 atoms, with no surface and no hydrogen of their own. A learned potential cooled each from a melt, at 30 K/ps from 1,900 to 700 K, at no pressure. Most compositions were cooled more slowly, but those like this one then tend to crystallise. 1 more of this film's cells was dropped for beginning to crystallise. r²SCAN relaxed the cells to zero pressure, though a cube keeps a shear stress of about 1 GPa, and aged them: it put a vacancy (neutral, and +2) or a proton at each O, or a hydride beside each metal atom, relaxed, undid that and relaxed again, and kept any form that was over 0.04 eV lower with no O–O or metal–metal bond. A wider search can still find lower ones. A sputtered or ALD film isn't made so, and its structure may differ.", "known_errors": "An initial-state shift can have the wrong sign beside a defect: in our first 450 or so defects, r²SCAN's hole added 0.4 to 1.0 eV at a hydroxyl, and took 0.3 to 1.0 eV from a metal with trapped electrons, 0.2 ± 0.1 from a hydride's metal and 0.1 ± 0.2 from an O beside a vacancy. Beside a charged defect that was alone, with no free carriers, the shifts would be roughly 0.2 eV higher for each positive charge and lower for each negative one, which can be 100% of them, and that isn't added. The few drawn atoms leave the zero of the shifts with a hole unsure by about 0.04 eV, or 8% of a shift of 0.5 eV. In five defects' cells, a cutoff of 600 eV or four k-points moved r²SCAN's shifts by at most 0.01 eV, or 2% of their mean size. Between gases, such shifts were within about 5% of those of PySCF with all electrons, though each metal had only two or three gases. No larger cell was tried, and no second code has repeated a film.", "lab_check": "Against hydroxyls' measured O 1s shifts in eight crystalline hydroxides and oxyhydroxides, r²SCAN's were 14% (0.16 eV) off on average, mostly too small, which passes our bar of 25%. LAK's and HSE06's were 12% off. In amorphous InGaZnO₄, ZnGa₂O₄ and ZnAl₂O₄, seven separations of O 1s from a metal's line, less the same in that metal's own oxide, were 92% (0.23 eV) off in r²SCAN, which misses that bar, though the sources themselves scatter by 0.1 to 0.3 eV. The shifts of metal–metal bonds in GaSe and InSe had the right sign and were 33% too small, but are too few for a test. No shift at a vacancy or a hydride was checked.", "series": "XPS shifts: oxygen vacancies in amorphous In–Zn oxide (In:Zn = 5:1)", "cell": {"name": "cell 1, site 137", "atoms_with_no_defect": "In60 Zn12 O102", "side_Å": 13.3, "film's_density_g/cm³": 6.63}, "charge": "0", "metals_about_the_vacant_site_in_the_perfect_film": "In3", "atoms_within_4_Å_of_the_defect_or_described_below,_by_their_numbers_in_this_cell,_xyz_in_Å": "the vacant site: 0.00 0.00 0.00; In 15: -0.53 0.59 1.72; In 50: -2.38 -0.37 -0.45; In 39: 2.09 0.31 -1.37; O 145: 1.00 -1.32 -2.13; O 85: -1.66 0.67 -2.09; O 141: 1.25 -2.57 0.77; O 100: 0.62 -0.87 2.81; In 21: 0.15 -2.92 -0.96; O 156: -1.67 -2.05 -1.66; O 165: -0.21 3.10 -0.57; O 80: -2.59 -1.19 1.48; In 35: 2.55 -1.09 1.71; O 164: 3.22 -0.98 -0.28; In 7: -0.71 -0.85 -3.20; O 113: 0.39 2.58 2.21; Zn 64: -0.16 -2.68 2.30; O 153: 1.50 1.75 -2.70; O 138: 3.03 2.11 -0.42; In 31: -1.51 2.72 -2.05; In 27: 2.41 2.79 1.48; O 78: -3.82 1.01 0.50; O 158: 3.09 0.94 2.36", "about_this_form": ["In r²SCAN this form's highest filled level lies over the conduction edge or within 0.3 eV of it, so in a larger cell the band may take its electrons."], "atoms": [{"line": "O 1s of atom 85", "is": "the most changed O within 4 Å", "neighbours_(and_how_many_O_each_metal_has)": "In at 2.05 Å (4 O), In at 2.07 Å (5 O), In at 2.11 Å (5 O)", "from_the_defect_Å": 2.75, "in_the_perfect_film": "In at 2.11 Å (4 O), In at 2.15 Å (6 O), In at 2.18 Å (5 O), In at 2.38 Å (6 O)", "moved_from_there_Å": 0.46, "initial-state_shift_in_r²SCAN_eV": -0.34, "of_which_the_change_from_the_perfect_film_eV": -0.42, "shift_with_the_hole_eV": {"r²SCAN": -0.35, "LAK": -0.38, "HSE06": -0.41}}, {"line": "In 3d of atom 15", "is": "a metal with a share of the trapped electrons", "neighbours": "O at 2.16, 2.19 and 2.25 Å; nearest metal In at 3.01 Å", "from_the_defect_Å": 1.9, "in_the_perfect_film": "O at 2.06, 2.09, 2.17, 2.19 and 2.29 Å; nearest metal In at 2.98 Å", "moved_from_there_Å": 0.19, "s_electrons_gained_in_r²SCAN": 0.22, "initial-state_shift_in_r²SCAN_eV": 0.47, "of_which_the_change_from_the_perfect_film_eV": 0.42, "shift_with_the_hole_eV": {"r²SCAN": -0.34, "LAK": -0.34, "HSE06": -0.41}}], "other_atoms_within_4_Å": {"columns": "the atom (and its neighbours), its distance from the defect in Å, its initial-state shift in r²SCAN, and the change in that from the perfect film, in eV", "rows": ["In 50 (5 O, was 6 O) 2.45 -0.20 0.26", "In 39 (4 O, was 5 O) 2.52 0.60 0.69", "O 145 (In3) 2.70 -0.05 0.30", "O 141 (In3Zn) 2.96 0.11 0.18", "O 100 (In3Zn) 3.01 0.47 0.14", "In 21 (5 O) 3.08 0.09 0.06", "O 156 (In3Zn) 3.12 -0.21 0.06", "O 165 (In3) 3.16 -0.34 0.09", "O 80 (In3) 3.21 -0.32 0.00", "In 35 (6 O) 3.25 0.46 0.08", "O 164 (In3) 3.38 -0.19 0.18", "In 7 (5 O) 3.39 -0.35 -0.04", "O 113 (In4) 3.42 0.33 -0.06", "Zn 64 (5 O) 3.53 -0.07 0.05", "O 153 (In3) 3.55 -0.08 0.16", "O 138 (In4) 3.72 0.14 0.07", "In 31 (4 O) 3.72 -0.39 -0.22", "In 27 (5 O) 3.98 0.30 0.03", "O 78 (In4) 3.98 0.04 0.00", "O 158 (In4) 4.00 0.70 0.06"]}, "initial-state_shifts_in_r²SCAN_of_the_cell's_101_O": {"mean_change_from_the_perfect_film_of_the_13_within_4_Å_eV": 0.06, "greatest_eV": {"here": 0.7, "at_the_same_sites_in_the_perfect_film": 0.69}, "number_over_+0.8_eV": {"here": 0, "at_the_same_sites_in_the_perfect_film": 0}}, "mean_seconds_for_one_hole_on_16_vCPUs,_with_the_last_two_starting_from_r²SCAN's_orbitals": {"the start in PBEsol": 242, "r²SCAN": 363, "LAK": 512, "HSE06": 2316}, "run_times": ["r²SCAN ground state, with core levels and field gradients, in VASP, 2 runs (173 to 174 atoms): 667 to 740 s each on 16 vCPUs (AMD EPYC).", "single points with a core hole in r²SCAN, then LAK, then HSE06, in VASP, 2 runs (173 atoms): 3,339 to 3,530 s each on 16 vCPUs (AMD EPYC).", "LAK ground state, with core levels and field gradients, in VASP (173 atoms): 583 s on 16 vCPUs (AMD EPYC).", "HSE06 ground state, with core levels and field gradients, in VASP (173 atoms): 3,437 s on 16 vCPUs (AMD EPYC)."]}